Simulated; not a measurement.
{"formula": "CaAl4", "space_group": "I4/mmm", "property": "phonon-limited electrical resistivity", "method": {"name": "Harmonic phonons and their coupling to the electrons by linear response in r²SCAN, without spin–orbit coupling, and then the Boltzmann equation, whose result our own script scales to the converged plasma energy", "program": "dft", "known_error": "In our tests it gave 0.35 to 1.6 times the measured resistivities of 37 compounds, and typically 0.85 times."}, "notes": ["The mesh of phonons stands for a supercell 12 Å wide. The electrons' smearing of 0.4 eV, with which the phonons were calculated, can hide a weak charge-density wave. For the sums over the Fermi surface, the phonons and their coupling were interpolated onto a much denser mesh.", "The resistivity that is given without an axis is the inverse of the conductivity's mean over directions, the mean free path is a mean too, and the plasma energy a root mean square.", "In our tests on 20 superconductors, λ in r²SCAN was typically 1.5 times the value inferred from experiment."], "caution": "Some of these results are doubtful; see the notes after them.", "structure": {"cell": {"a": 4.335, "c": 11.195}, "sites": [["Ca", "2a", 0, 0, 0], ["Al", "4d", 0, 0.5, 0.25], ["Al", "4e", 0, 0, 0.3862]], "relaxed_in": "r²SCAN", "starting_structure": "a calculated one from the Materials Project"}, "values": {"resistivity_300K_microohm_cm": 23, "resistivity_by_axis_300K_microohm_cm": {"a": 18, "c": 49}, "resistivity_rise_300K_percent_per_K": 0.37, "resistivity_77K_microohm_cm": 3.9, "resistivity_of_8nm_wire_along_best_of_three_axes_300K_microohm_cm": 34, "current_weighted_mean_free_path_300K_nm": 8.9, "drude_lifetime_300K_fs": 9.7, "electronic_thermal_conductivity_by_wiedemann_franz_300K_W_per_m_K": 32, "plasma_energy_eV": 4.7, "plasma_energy_by_axis_eV": {"a": 5.3, "c": 2.9}, "root_mean_square_fermi_speed_1e6_m_per_s": 0.8, "states_of_both_spins_at_fermi_level_per_eV_per_atom": 0.27, "electron_phonon_coupling_lambda": 0.42, "transport_electron_phonon_coupling": 0.46, "phonon_energy_below_which_half_of_the_transport_coupling_lies_meV": 14, "phonon_energy_below_which_half_of_the_resistivity_at_77K_lies_meV": 12}, "ground_state": {"method": "r²SCAN", "program": "dft", "energy_above_hull_meV_per_atom": 0, "magnetic_order": "none"}, "notes_on_the_results": {"notes": ["In μΩ cm, the resistivity is 1207 times the transport coupling, λ_tr, over the square of the plasma energy in eV, times 0.95 for how fully 300 K excites the phonons, and times 0.96 for the rest: the current favours the states that scatter least, and the bands change within kT of the Fermi level. The rise with temperature and the value at 77 K are by Ziman's formula, which at 77 K lay 10 to 80% above the full Boltzmann equation in our tests.", "The wire is a square one along a, the best of three directions at right angles, whose walls scatter every electron diffusely. Wires in other directions may differ: in our two tests on cubic metals, they gave up to 7% more in NiAl, and about twice as much in ReO₃.", "The mean free path isn't scaled to the converged plasma energy, and its convergence with the mesh for the Fermi surface wasn't checked. With an eighth of the points on the mesh for the Fermi surface, the resistivity comes out 3% lower, and changes by up to 3% along single directions, and the wire's differs by 1%. The full mesh's density of states is within 3% of the converged one. The phonons' own mesh wasn't refined. At q = (0.5, 0, 0.5) in the reciprocal axes of the cell that is given, where a distortion would double the primitive cell, the phonons are merely interpolated, so an instability there could be missed."]}, "run_times": {"this_property": ["r²SCAN single point, 2 runs (5 atoms): 4 s (100 k-points) and 5 s (864 k-points) on 4 vCPUs (AMD EPYC).", "r²SCAN relaxation (5 atoms, 400 k-points, 4 steps): 7 s on 4 vCPUs (AMD EPYC).", "r²SCAN DFPT electron–phonon coupling with its ground state, Boltzmann resistivity and Eliashberg equations (5 atoms, 432 k-points, 16-point q-mesh, 8,192-point fine k- and q-mesh): 29 min on 16 vCPUs (AMD EPYC).", "Together these used 7.7 vCPU-hours."]}}